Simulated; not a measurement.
{"property": "core-level binding energies and their shifts (XPS)", "surface": "Si₀.₅Ge₀.₅(100), with OH on each dimer's Si and H on its Ge, on alternate sides of the row", "species": "Hhfac (hexafluoroacetylacetone (enol)), after a reaction on the surface. 1 of its O is bonded to 1 Si of the surface; 1 of its C is bonded to 1 Ge of the surface. It has gone into one of the slab's bonds. Within the slab 1 Ge–Si bond opened.", "structure_from": "r²SCAN+rVV10 in our DFT code relaxed it, after a search with a learned potential. That search was for the whole adsorbate and met this product on the way, so other products may lie lower, and the barrier to it wasn't calculated. In that functional it lies at -1.45 eV from the clean slab and the free adsorbate.", "series": ["Core levels of the products of the adsorption of Hhfac on the hydroxylated (100) faces of Si and Ge, changing the share of Ge", "Core levels of the products of the adsorption of Hhfac on Si₀.₅Ge₀.₅(100), changing how the surface is ended"], "slab": "The slab was cut from the bulk crystal, with 7 atomic layers and an H-capped back. The lowest 2 layers and their H are held. The best arrangements from annealing with the learned potential PET-MAD-S were at most 0.01 eV lower in DFT. Here its cell has 28 Si, 28 Ge, 26 H, 6 O, 5 C and 6 F in all, on 1.22 nm², which makes 0.82 of the added species per nm². The alloy is one random arrangement, with each layer half Ge and every dimer Si–Ge, whereas Ge gathers at a real face.", "definition": "A binding energy is the energy that takes one electron out of that atom's core shell, with the other electrons relaxed and the nuclei held, as in the main line of an X-ray photoelectron spectrum (XPS). It counts from the clean face's vacuum level, with the substrate's own lines held where they are on the clean face, as spectra are aligned in practice. A measured spectrum counts from the sample's Fermi level, and so lies several eV lower, so it's the distances between the lines here, the substrate's included, that compare with one. A shift is this line less the other, so that a positive one is a higher binding energy. Its initial-state part is the change in the depth of the shell's Kohn–Sham level without a hole, and its final-state part is the rest, which is negative where the hole is better screened. Satellites, multiplets and vibrations are left out.", "method": "Plane-wave PAW DFT in VASP 6.6.1, in r²SCAN, HSE06 and PBEsol, all on that one structure, with a cutoff of 450 eV, real-space projectors, Gaussian smearing of 0.05 eV, a shifted 2×2 mesh, and the Coulomb kernel cut off across the vacuum. The PAW files are Si_GW, Ge_d, H, O, C and F. Each energy is the difference of two self-consistent total energies, with and without the hole (ΔSCF). The hole is spherical and has no spin, and the rest of the core is frozen. The runs have no spin. The electron leaves the slab. Our own classical correction turns the thin slab, with a hole in every cell, into a thick solid with one hole. It treats the hole as a charge in a layered dielectric (after Komsa and Pasquarello, Phys. Rev. Lett. 110, 095505, 2013), whose permittivity is the slab's own answer to a field in r²SCAN. With a hole the bands' fillings are held, with few or no empty bands, so VASP's warnings of too few bands and of their order are expected. The energy is minimised until a step gains under 3 meV, or for at most 16 steps (twice, if those still gain over 30), in PBEsol from the ground state's orbitals, and then in each other functional from the last one's. That aims at the state which grows out of the ground state, though where the hole pulls an empty level down, electrons can drift into it. Ge's 3d shell is in the valence, so a hole in its 3p shell stands in for one in 3d. HSE06 took one point of that mesh, plus r²SCAN's change from there to the whole mesh. Charges are Bader's, from critic2, and count the hole's own. They're only a rough guide to a shift, since a hole makes its atom's basin swell, and the border between two atoms of one element moves easily. So a species' gain of Bader electrons overstates what the hole draws from the slab, most of all where its atom is bonded to the surface. A bond here is a distance within about 0.4 Å of the sum of two covalent radii.", "scale": "The calculation gives only differences, so each functional is made to match one measured line of each element, which no shift depends on: O 1s at 539.9 eV in H2O gas (as given by Ozaki et al., 2016); C 1s at 290.84 eV in CH4 gas (as given by Wang and Chong, 2025); F 1s at 694.31 eV in HF gas (as given by Beach, 1985); Si 2p3/2 at 107.1 eV in SiH4 gas (our estimate from the 107.3 eV that Ozaki et al., 2016 give for Si 2p, which we take for the doublet's centre); Ge 3d5/2 at 36.85 eV in GeH4 gas (our estimate from the unresolved doublet's 36.9 eV in Perry and Jolly, 1973, on a later calibration).", "known_errors": "Our lab check was on bare and ended faces of Si, Ge, diamond and SiC, small organic molecules on Si and Ge, and bare III–V faces. r²SCAN missed 31 measured shifts between two lines of one element in one sample by 0.12 eV on average, or 25% of their mean size (HSE06 by 0.12 eV and PBEsol by 0.14 eV), and by 0.6 at most, and had the right sign in 24 of the 25 of 0.2 eV or more. It missed 6 distances between lines of unlike elements by 0.17 eV on average, or 0.06% (HSE06 by 0.16 eV and PBEsol by 0.24 eV), and by 0.3 at most. In a change of those from one species or surface to another it missed by 0.23 eV, or 25% of the changes' mean size. That met our own marks. It had no case like this one, with such a species on this sort of substrate, so these values' errors may be larger. On the molecules by which we chose the PAW files, r²SCAN's shifts differed on average from those of all-electron PySCF, whose whole core relaxes, by 0.03 eV for O (2%; 8 molecules; 0.05 eV in the final-state part alone), 0.05 eV for C (1%; 10 molecules; 0.03 eV in the final-state part alone), 0.03 eV for F (3%; 8 molecules; 0.01 eV in the final-state part alone), 0.18 eV for Si (7%; 6 molecules; 0.11 eV in the final-state part alone) and 0.04 eV for Ge (1%; 5 molecules; 0.10 eV in the final-state part alone). In tests on a few insulators and semiconductors, a line moved by 0.03 eV on average and 0.16 at most with the holes twice as far apart, at the same coverage (21 holes, in PBEsol); by 0.03 eV on average and 0.10 at most with a thicker slab (9 holes, in PBEsol); by 0.01 eV on average and 0.08 at most with a finer k-mesh (15 holes, in PBEsol); by 0.03 eV on average and 0.13 at most with a cutoff of 600 eV and exact projectors (9 holes, in r²SCAN). Between our thin slabs of one compound, the distance of the substrate's own lines from each other varies by up to about 0.4 eV (0.7 in SrTiO₃). No shift of a surface species from a free molecule was checked against measurements, and such a one also has the error of the face's vacuum level. The lines are for this coverage, and include the field of the species in the other cells. In three PBEsol tests outside metals, a quarter of the coverage moved a line by 0.14 to 0.37 eV, or 14 to 27% of the species' change to the vacuum level. A line also depends on its structure: bonds 0.02 Å shorter moved one molecule's Hf 4f by 0.22 eV.", "substrate": {"about": "Its own lines are of a hole on one atom near the clean slab's middle, which is only 6 Å under its outermost atoms, moved by their initial-state shifts to the mean of that element's atoms there.", "binding_energy_eV": {"Si 2p3/2": {"r²SCAN": 103.64, "HSE06": 103.74, "PBEsol": 103.76}, "Ge 3d5/2": {"r²SCAN": 33.32, "HSE06": 33.42, "PBEsol": 33.37}}, "standard_deviation_of_those_atoms'_levels_in_r²SCAN_eV": {"Si": 0.15, "Ge": 0.1}, "electronic_permittivity_in_the_slab's_middle_in_r²SCAN": 12.3, "change_of_the_vacuum_level_from_the_clean_face's_in_r²SCAN_eV": 0.83}, "lines": [{"line": "O 1s", "atom": "O1", "which_is": "O in C5H2F6O2, bonded to C, and to Si of the surface", "atoms_like_it_with_itself": 1, "bond_lengths_ang": {"C": [1.42], "surface Si": [1.67]}, "hydrogen_bonds": ["accepted from O, 1.86 Å from the H"], "height_over_the_clean_face's_outermost_heavy_atom_ang": -0.2, "binding_energy_eV": {"r²SCAN": 536.68, "HSE06": 536.64, "PBEsol": 536.71}, "shifts": [{"from": "free Hhfac's O bonded to C", "eV": {"HSE06": -2.27, "PBEsol": -2.24}, "initial-state_part_in_r²SCAN_eV": -0.48, "final-state_part_in_r²SCAN_eV": -1.75}], "in_r²SCAN": {"bader_charge_without_and_with_the_hole_e": [-1.4, -0.83], "species'_gain_of_bader_electrons_with_the_hole": 0.32, "correction_for_the_hole's_images_already_included_eV": 2.63}}, {"line": "C 1s", "atom": "C2", "which_is": "C in C5H2F6O2, bonded to O and 2 C, and to Ge of the surface", "atoms_like_it_with_itself": 1, "bond_lengths_ang": {"O": [1.42], "C": [1.5, 1.53], "surface Ge": [2.06]}, "height_over_the_clean_face's_outermost_heavy_atom_ang": 0.2, "binding_energy_eV": {"r²SCAN": 291.16, "HSE06": 291.29, "PBEsol": 291.16}, "shifts": [{"from": "free Hhfac's C bonded to O and 2 C (the one at 294.47 eV in r²SCAN, 1.23, 1.43 and 1.54 Å from its heavy neighbours)", "eV": {"r²SCAN": -3.31, "HSE06": -3.44, "PBEsol": -3.2}, "initial-state_part_in_r²SCAN_eV": -0.97, "final-state_part_in_r²SCAN_eV": -2.34}], "in_r²SCAN": {"bader_charge_without_and_with_the_hole_e": [0.32, -0.52], "species'_gain_of_bader_electrons_with_the_hole": 0.47, "correction_for_the_hole's_images_already_included_eV": 2.7}}, {"line": "F 1s", "atom": "F3", "which_is": "F in C5H2F6O2, bonded to C", "atoms_like_it_with_itself": 6, "bond_lengths_ang": {"C": [1.34]}, "height_over_the_clean_face's_outermost_heavy_atom_ang": 2.6, "binding_energy_eV": {"r²SCAN": 692.41, "HSE06": 692.41, "PBEsol": 692.37}, "shifts": [{"from": "free Hhfac's F bonded to C (the mean of 6 such atoms, at 694.49 eV in r²SCAN, which lie from 694.41 to 694.63)", "eV": {"r²SCAN": -2.08, "HSE06": -2.12, "PBEsol": -2.08}, "initial-state_part_in_r²SCAN_eV": -1.0, "final-state_part_in_r²SCAN_eV": -1.08}], "in_r²SCAN": {"bader_charge_without_and_with_the_hole_e": [-0.67, 0.07], "species'_gain_of_bader_electrons_with_the_hole": 0.14, "range_of_the_like_atoms'_initial-state_shifts_from_this_one_eV": [-0.16, 0.6], "correction_for_the_hole's_images_already_included_eV": 3.23}}, {"line": "O 1s", "atom": "O4", "which_is": "O in C5H2F6O2, bonded to H and C", "atoms_like_it_with_itself": 1, "bond_lengths_ang": {"H": [0.97], "C": [1.34]}, "hydrogen_bonds": ["donated to O, 1.86 Å from the H"], "height_over_the_clean_face's_outermost_heavy_atom_ang": 1.8, "binding_energy_eV": {"r²SCAN": 537.82, "HSE06": 537.79, "PBEsol": 537.77}, "shifts": [{"from": "free Hhfac's O bonded to H and C", "eV": {"r²SCAN": -2.61, "HSE06": -2.63, "PBEsol": -2.62}, "initial-state_part_in_r²SCAN_eV": -1.34, "final-state_part_in_r²SCAN_eV": -1.27}], "in_r²SCAN": {"bader_charge_without_and_with_the_hole_e": [-1.22, -0.73], "species'_gain_of_bader_electrons_with_the_hole": 0.21, "correction_for_the_hole's_images_already_included_eV": 2.97}}, {"line": "C 1s", "atom": "C5", "which_is": "C in C5H2F6O2, bonded to 3 F and C", "atoms_like_it_with_itself": 2, "bond_lengths_ang": {"F": [1.34, 1.34, 1.35], "C": [1.51]}, "height_over_the_clean_face's_outermost_heavy_atom_ang": 2.5, "doubt": "Its energy was slow to settle, probably as electrons drifted into a level that the hole pulls down. So every functional's value may include some or all of that transfer, and a measured line may be split, or lie higher. ", "binding_energy_eV": {"r²SCAN": 296.65, "HSE06": 296.89, "PBEsol": 296.43}, "shifts": [{"from": "free Hhfac's C bonded to 3 F and C (the one at 299.11 eV in r²SCAN, 1.34, 1.34, 1.34 and 1.52 Å from its heavy neighbours)", "eV": {"HSE06": -2.47}, "initial-state_part_in_r²SCAN_eV": -1.16, "final-state_part_in_r²SCAN_eV": -1.3}], "in_r²SCAN": {"bader_charge_without_and_with_the_hole_e": [1.85, 0.84], "species'_gain_of_bader_electrons_with_the_hole": 0.18, "range_of_the_like_atoms'_initial-state_shifts_from_this_one_eV": [0.0, 0.34], "correction_for_the_hole's_images_already_included_eV": 3.17}}, {"line": "C 1s", "atom": "C6", "which_is": "C in C5H2F6O2, bonded to O and 2 C", "atoms_like_it_with_itself": 1, "bond_lengths_ang": {"O": [1.34], "C": [1.34, 1.51]}, "height_over_the_clean_face's_outermost_heavy_atom_ang": 1.7, "doubt": "Its energy was slow to settle, probably as electrons drifted into a level that the hole pulls down. So every functional's value may include some or all of that transfer, and a measured line may be split, or lie higher. ", "binding_energy_eV": {"r²SCAN": 291.07, "HSE06": 291.19, "PBEsol": 291.03}, "shifts": [{"from": "free Hhfac's C bonded to O and 2 C (the one at 294.33 eV in r²SCAN, 1.31, 1.36 and 1.52 Å from its heavy neighbours)", "eV": {"r²SCAN": -3.25, "HSE06": -3.3, "PBEsol": -3.23}, "initial-state_part_in_r²SCAN_eV": -1.64, "final-state_part_in_r²SCAN_eV": -1.61}], "in_r²SCAN": {"bader_charge_without_and_with_the_hole_e": [0.46, -0.52], "species'_gain_of_bader_electrons_with_the_hole": 0.27, "correction_for_the_hole's_images_already_included_eV": 2.92}}, {"line": "C 1s", "atom": "C7", "which_is": "C in C5H2F6O2, bonded to H and 2 C", "atoms_like_it_with_itself": 1, "bond_lengths_ang": {"H": [1.08], "C": [1.34, 1.5]}, "height_over_the_clean_face's_outermost_heavy_atom_ang": 0.9, "binding_energy_eV": {"r²SCAN": 288.99, "HSE06": 289.06, "PBEsol": 289.01}, "shifts": [{"from": "free Hhfac's C bonded to H and 2 C", "eV": {"r²SCAN": -2.8, "HSE06": -2.78, "PBEsol": -2.79}, "initial-state_part_in_r²SCAN_eV": -1.08, "final-state_part_in_r²SCAN_eV": -1.72}], "in_r²SCAN": {"bader_charge_without_and_with_the_hole_e": [0.19, -1.21], "species'_gain_of_bader_electrons_with_the_hole": 0.23, "correction_for_the_hole's_images_already_included_eV": 2.92}}, {"line": "Si 2p3/2", "atom": "Si8", "which_is": "surface Si bonded to O, Si and Ge, and to O of the species", "atoms_like_it_with_itself": 1, "bond_lengths_ang": {"O": [1.65], "Si": [2.36], "Ge": [2.38], "species O": [1.67]}, "height_over_the_clean_face's_outermost_heavy_atom_ang": -1.4, "binding_energy_eV": {"r²SCAN": 105.41, "HSE06": 105.5, "PBEsol": 105.34}, "shifts": [{"from": "the substrate's own line", "eV": {"r²SCAN": 1.77, "HSE06": 1.77, "PBEsol": 1.58}, "initial-state_part_in_r²SCAN_eV": 1.01, "final-state_part_in_r²SCAN_eV": 0.76}], "in_r²SCAN": {"bader_charge_without_and_with_the_hole_e": [1.69, 1.1], "correction_for_the_hole's_images_already_included_eV": 2.42}}, {"line": "Ge 3d5/2", "atom": "Ge9", "which_is": "surface Ge bonded to H, Si and Ge, and to C of the species", "atoms_like_it_with_itself": 1, "bond_lengths_ang": {"H": [1.55], "Si": [2.41], "Ge": [2.44], "species C": [2.06]}, "height_over_the_clean_face's_outermost_heavy_atom_ang": -1.4, "binding_energy_eV": {"r²SCAN": 34.01, "HSE06": 34.13, "PBEsol": 33.99}, "shifts": [{"from": "the substrate's own line", "eV": {"r²SCAN": 0.69, "HSE06": 0.7, "PBEsol": 0.62}, "initial-state_part_in_r²SCAN_eV": 0.37, "final-state_part_in_r²SCAN_eV": 0.32}], "in_r²SCAN": {"bader_charge_without_and_with_the_hole_e": [0.48, 0.18], "correction_for_the_hole's_images_already_included_eV": 2.47}}], "agreement_of_the_functionals": {"shifts_whose_sign_they_agree_on": 9, "shifts_whose_sign_they_disagree_on": 0, "their_mean_span": "0.08 eV, or 3% of the shifts' mean size"}, "clean_face's_top_atoms'_binding_energies_in_r²SCAN_eV": ["O bonded to H and Si, 0.0 Å deep: 536.54", "Si bonded to O and 3 Ge, 1.5 Å deep: 104.56", "Ge bonded to H, 2 Ge and Si, 1.5 Å deep: 33.49", "Si bonded to O, Si and 2 Ge, 1.6 Å deep: 104.53", "Si bonded to O, 2 Si and Ge, 1.6 Å deep: 104.51", "Ge bonded to H, 2 Si and Ge, 1.6 Å deep: 33.48", "Ge bonded to H and 3 Si, 1.6 Å deep: 33.52", "Ge bonded to Si and 3 Ge, 2.7 Å deep: 33.27"], "structure": {"about": "In Å, with z along the outward normal. The atoms with lines are numbered, and the rest of the species and the slab's nearest atoms follow.", "cell_ang": [[11.067, 0.0, 0.0], [0.0, 11.067, 0.0], [0.0, 0.0, 25.0]], "atoms": ["O1 0.00 0.00 0.00", "C2 -0.94 1.00 0.34", "F3 0.49 4.14 2.78", "O4 1.59 0.91 1.96", "C5 1.36 3.13 2.65", "C6 0.82 2.00 1.82", "C7 -0.29 2.13 1.08", "Si8 0.69 -0.83 -1.27", "Ge9 -2.01 1.82 -1.23", "F 2.50 3.64 2.12", "F 1.67 2.70 3.88", "C -1.89 0.30 1.32", "F -2.92 1.09 1.68", "F -2.42 -0.82 0.78", "F -1.27 -0.08 2.44", "H -0.80 3.09 1.10", "H 1.21 0.21 1.39", "H -2.95 2.79 -0.47", "O 1.65 -1.91 -0.48", "H -4.54 -0.65 0.73", "H 2.55 -1.65 -0.25", "Si -0.73 -2.16 -2.61", "Ge 2.07 0.61 -2.58", "Si -3.40 0.44 -2.63", "Ge -0.57 3.27 -2.56", "O 0.72 4.89 0.05", "H 3.42 2.13 0.08", "H 1.30 5.50 0.52", "H -2.21 -3.45 0.07", "O -5.11 -0.97 0.02", "Si -4.40 -1.36 -1.43", "Ge -2.59 -3.05 -1.36", "Si 1.25 4.30 -1.40"]}, "run_times": ["the ground state of a slab in VASP, in PBEsol and then r²SCAN, with its answer to a field (99 atoms): 737 s on 16 vCPUs (Intel Xeon).", "the ground state of a slab in VASP, in PBEsol and then r²SCAN and then HSE06 (99 atoms): 2,280 s on 16 vCPUs (AMD EPYC).", "a core hole of a slab in VASP, in PBEsol and then r²SCAN, 9 runs (99 atoms): 521 to 1,337 s each on 16 vCPUs (AMD EPYC, Intel Xeon).", "a core hole of a slab in VASP, in PBEsol and then r²SCAN and then HSE06, 9 runs (99 atoms): 935 to 1,742 s each on 16 vCPUs (AMD EPYC, Intel Xeon)."]}